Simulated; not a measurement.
{"formula": "Rb2AuNpO6", "space_group": "I4/mmm", "property": "spin–orbit splittings at the band edges", "method": {"name": "r²SCAN with spin–orbit coupling", "program": "dft", "known_error": "In our tests on 11 semiconductors with no atom heavier than tellurium, r²SCAN's split-off energies were typically 5% under the measured ones (in Carrier and Wei, arXiv:cond-mat/0403409), while its gaps are usually too narrow, and its spin splittings have had only one test against measurement (Sakano et al., arXiv:1205.3005)."}, "notes": ["The bands, and so the gap, were made self-consistent with spin–orbit coupling, with no atom moved.", "The crystal has an inversion, which with time reversal keeps every level twofold, so no band's spins are split.", "Coordinates of k are in the reciprocal axes of the conventional cell.", "The remaining notes are on the crystal's structure and ground state.", "Where empty 5f levels set the gap, that in r²SCAN can be far narrower than a hybrid functional's, and we haven't tested it against measurement.", "With spin–orbit coupling a gap in r²SCAN is usually too narrow, so it needn't be nearer the real one than the gap without."], "values": {"r²SCAN_gap_without_the_coupling_eV": 0.78, "r²SCAN_gap_with_the_coupling_eV": 0.64, "valence_top_at": "zone-boundary point k = (0.5, 0.5, 0)", "conduction_bottom_at": "zone-boundary point k = (0.5, 0.5, 0)", "valence_spin_splitting_meV": 0, "valence_spin_splitting_coefficient_α_eV_Å": 0, "conduction_spin_splitting_meV": 0, "conduction_spin_splitting_coefficient_α_eV_Å": 0}, "structure": {"cell": {"a": 5.761, "c": 9.951}, "sites": [["Rb", "4d", 0, 0.5, 0.25], ["Au", "2a", 0, 0, 0], ["Np", "2b", 0, 0, 0.5], ["O", "4e", 0, 0, 0.3143], ["O", "8h", 0.2426, 0.2426, 0]], "relaxed_in": "r²SCAN", "starting_structure": "a calculated one from the Alexandria database"}, "ground_state": {"method": "r²SCAN", "program": "dft", "energy_above_hull_meV_per_atom": 21, "magnetic_order": "none"}, "notes_on_the_results": {"notes": ["Without the coupling, neither edge is a threefold level that lies clear of the other bands, so no split-off energy is given."]}, "run_times": {"this_property": ["r²SCAN+SOC single point with band energies (10 atoms, 5×5×5 k-mesh, with a search for the band edges over many further k-points): 71 s on 16 vCPUs (Intel Xeon)."]}}